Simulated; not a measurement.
{"formula": "Sc4CCl6", "space_group": "Pbam", "property": "optical response and colour of a metal", "method": {"name": "r²SCAN", "program": "dft", "known_error": "In our tests on 21 metals, its reflectance near 633 nm missed the measured one by 4 percentage points in the median, but by 19 to 28 in copper, TiN and AuAl₂, and in an earlier test by 38 in VN."}, "notes": ["The spectrum is that of independent particles, without local fields or spin–orbit coupling. The free electrons' damping isn't calculated, but taken as 0.1 eV. The transitions between bands are smeared by 0.1 eV, and their lifetimes, which would smooth peaks and dips, are left out.", "A reflectance is a flat surface's at normal incidence, and the colour is that of its mirror reflection in daylight. They and ε are means over polarisations. The film is free-standing and has that mean ε, and the sunlight is AM1.5G. The sphere is far smaller than the wavelength, and a value for a range is a mean over photon energy.", "The lowest plasmon is taken as the first energy at which ε₁ rises through zero with an ε₂ under 2, or under 5 if that zero is sharp. The strongest peak of energy loss can lie far higher."], "caution": "Some of these results are doubtful; see the notes after them.", "values": {"unscreened_plasma_energy_of_free_electrons_eV": 1.88, "least_unscreened_plasma_energy_over_polarisations_eV": 0.77, "polarisation_of_plasmon_and_onset": "along c", "lowest_plasmon_eV": 1.4, "interband_onset_eV": null, "width_of_clear_window_above_plasmon_eV": 0.58, "reflectance_percent": {"450 nm": 14, "550 nm": 27, "633 nm": 25, "650 nm": 23}, "permittivity_at_633_nm": {"ε1": 7.2, "ε2": 5.1}, "interband_ε2": {"0.5 eV": 3.9, "0.75 eV": 1.7, "1 eV": 0.94, "1.25 eV": 0.44, "1.5 eV": 0.42, "2 eV": 5.8, "3 eV": 2.4, "5 eV": 2.8}, "colour_CIELAB": {"L*": 56, "a*": 1, "b*": 19, "C*": 20}, "sunlight_absorbed_by_an_opaque_piece_percent": 76, "daylight_through_a_10_nm_film_percent": 61, "width_of_hyperbolic_range_eV": 0.49, "absorption_of_a_small_sphere_in_water_um2_per_um3": {"400 to 700 nm": 15, "700 to 1350 nm": 9.1}, "mean_interband_ε2_from_800_to_2500_nm": 1.3}, "structure": {"cell": {"a": 11.87, "b": 11.988, "c": 3.531}, "sites": [["Sc", "4g", 0.1309, 0.1367, 0], ["Sc", "4h", 0.0938, 0.9119, 0.5], ["C", "2a", 0, 0, 0], ["Cl", "4g", 0.213, 0.8005, 0], ["Cl", "4h", 0.0369, 0.2589, 0.5], ["Cl", "4h", 0.2409, 0.5503, 0.5]], "relaxed_in": "r²SCAN", "starting_structure": "a guess, made by putting other elements into another crystal's structure, and relaxing or resizing it with learned potentials"}, "ground_state": {"method": "r²SCAN", "program": "dft", "energy_above_hull_meV_per_atom": 0, "magnetic_order": "none"}, "notes_on_the_results": {"notes": ["The free electrons' plasma energy is 1.88 eV (0.8 along a, 0.8 along b and 3.1 along c). The plasmon is given for light polarised along c, where the crystal conducts best. With the transitions between bands, the lowest plasmon lies at 1.40 eV, where that polarisation's ε₁ rises through zero and ε₂, with the free electrons' part, is 1.2. By axis, the lowest plasmons are: none under 8 eV (a zero at 0.22 eV is too damped) along a, none under 8 eV (a zero at 0.22 eV is too damped) along b and 1.40 eV along c.", "Up to 8 eV, the mean ε₂ of the transitions between bands has local peaks of 4.0 at 0.5 eV, 6.6 at 2.1 eV and 4.0 at 5.7 eV. For light polarised along c, the ε₂ of the transitions between bands is already over 1 at 0.3 eV, the lowest energy that is looked at, so no onset is given. But it falls under 1 higher up. Counting only energies below 5 eV, it stays there longest from 0.61 eV, and that stretch ends at 1.98 eV. It stays under 1 from the plasmon up to 1.98 eV, which is a clear window of 0.58 eV.", "At 633 nm, by axis, ε is 9.1 + 6.9i along a, 9.4 + 7.4i along b and 3.2 + 1.0i along c. Depending on the polarisation, it reflects 32% along a, 33% along b and 9% along c, a contrast of 24 points.", "Between 0.5 and 5 eV, a small sphere of it in water absorbs with its most prominent peak at 1.08 eV, where its cross-section for each volume is 34 μm² per μm³ and ε is −3.4 + 1.2i for the polarisation that absorbs most. The sphere's plasmon needs ε₁ near −3.5 and a small ε₂.", "From 0.76 eV to 1.25 eV the crystal is hyperbolic: ε₁ is negative for one polarisation and positive for another, and in both larger in size than ε₂. The loss matters least at 0.87 eV, where ε is 4.1 + 1.0i along a, 4.1 + 1.1i along b and −7.7 + 1.9i along c. Its lower end is set by the positive ε₁, and just beyond it ε is 2.4 + 2.4i along a. Its upper end is set by the negative ε₁, and just beyond it ε is −1.0 + 1.1i along c.", "Its free electrons move almost only along one direction. Such a metal often opens a gap by a Peierls distortion, which needs a larger cell or less symmetry than the relaxation allows."]}, "run_times": {"this_property": ["r²SCAN single point with independent-particle optics (22 atoms, 126 k-points, 63-point k-mesh for the optics, 273 bands, k·p interpolation between the k-points): 78 s on 16 vCPUs (Intel Xeon)."]}}